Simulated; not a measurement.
{"formula": "Ca2Mg7", "space_group": "R-3m", "property": "optical response and colour of a metal", "method": {"name": "r²SCAN", "program": "dft", "known_error": "In our tests on 21 metals, its reflectance near 633 nm missed the measured one by 4 percentage points in the median, but by 19 to 28 in copper, TiN and AuAl₂, and in an earlier test by 38 in VN."}, "notes": ["The spectrum is that of independent particles, without local fields or spin–orbit coupling. The free electrons' damping isn't calculated, but taken as 0.1 eV. The transitions between bands are smeared by 0.1 eV, and their lifetimes, which would smooth peaks and dips, are left out.", "A reflectance is a flat surface's at normal incidence, and the colour is that of its mirror reflection in daylight. They and ε are means over polarisations. The film is free-standing and has that mean ε, and the sunlight is AM1.5G. The sphere is far smaller than the wavelength, and a value for a range is a mean over photon energy.", "The lowest plasmon is taken as the first energy at which ε₁ rises through zero with an ε₂ under 2, or under 5 if that zero is sharp. The strongest peak of energy loss can lie far higher. Over 8 eV ε₁ often grazes zero, so the plasmon can be many eV wide, and another zero could have counted. Its energy hasn't been tested against measurement."], "structure": {"cell": {"a": 6.142, "c": 44.819}, "sites": [["Ca", "6c", 0, 0, 0.3486], ["Ca", "6c", 0, 0, 0.4439], ["Mg", "3a", 0, 0, 0], ["Mg", "6c", 0, 0, 0.1113], ["Mg", "6c", 0, 0, 0.222], ["Mg", "9d", 0.5, 0, 0.5], ["Mg", "18h", 0.1655, 0.8345, 0.7223]], "relaxed_in": "r²SCAN", "starting_structure": "a calculated one from the Alexandria database"}, "values": {"unscreened_plasma_energy_of_free_electrons_eV": 4.24, "least_unscreened_plasma_energy_over_polarisations_eV": 4.02, "polarisation_of_plasmon_and_onset": "none, as they are those of the mean ε", "lowest_plasmon_eV": 10.09, "interband_onset_eV": null, "reflectance_percent": {"450 nm": 74, "550 nm": 76, "633 nm": 78, "650 nm": 78}, "permittivity_at_633_nm": {"ε1": -17, "ε2": 11}, "interband_ε2": {"0.5 eV": 83, "0.75 eV": 62, "1 eV": 41, "1.25 eV": 26, "1.5 eV": 19, "2 eV": 11, "3 eV": 4.7, "5 eV": 1.6}, "plasmonic_quality_−ε1/ε2_at_633_nm": 1.5, "colour_CIELAB": {"L*": 90, "a*": 0, "b*": 2, "C*": 2}, "sunlight_absorbed_by_an_opaque_piece_percent": 21, "daylight_through_a_10_nm_film_percent": 33, "width_of_hyperbolic_range_eV": 0.0, "absorption_of_a_small_sphere_in_water_um2_per_um3": {"400 to 700 nm": 18, "700 to 1350 nm": 3.2}, "mean_interband_ε2_from_800_to_2500_nm": 43}, "ground_state": {"method": "r²SCAN", "program": "dft", "energy_above_hull_meV_per_atom": 28, "magnetic_order": "none"}, "notes_on_the_results": {"notes": ["The free electrons' plasma energy is 4.24 eV (4.4 across c and 4.0 along c). With the transitions between bands, the lowest plasmon lies at 10.09 eV, where the mean ε₁ rises through zero and ε₂, with the free electrons' part, is 0.09.", "The mean ε₂ of the transitions between bands is already over 1 at 0.3 eV, the lowest energy that is looked at, so no onset is given. A clear window, in which it stays under 1 just above the plasmon, is looked for only where the plasmon lies under 5 eV.", "At 633 nm, depending on the polarisation, it reflects 76% across c and 82% along c, a contrast of 6 points.", "The absorption of a small sphere of it in water has no strong, clear peak between 0.5 and 5 eV, but rises to 315 μm² per μm³ by 5 eV. The sphere's plasmon needs ε₁ near −3.5 and a small ε₂."]}, "run_times": {"this_property": ["r²SCAN single point with independent-particle optics (18 atoms, 144 k-points, 245 bands, k·p interpolation between the k-points): 48 s on 16 vCPUs (AMD EPYC)."]}}